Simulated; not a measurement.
{"series": "Molecular crystals with Si bonded to C, O, Si, and no metal", "what_changes": "the molecule", "about": "These values are gathered from the members' own records, and the series may have further members that aren't given here. A pair of members is compared in the methods that have both. The methods disagree on it if two put it in opposite orders, each by more than any stated margin, and it's otherwise too close to tell if one is within that margin. Signs are counted likewise. A percentage is null where the mean size is within the margin. Agreement between methods doesn't show that they're right.", "quantities": [{"quantity": "the static energy of sublimation, in kJ/mol", "methods_and_checks": ["Plane-wave PAW DFT in VASP 6.6.1, at 520 eV, without spin–orbit coupling. rev-vdW-DF2 relaxed the crystal, with its cell and in its starting symmetry unless a mode at Γ proved clearly unstable, and the free molecule. r²SCAN-D4, r²SCAN+rVV10 and, in all but the dearest crystals, PBE0-D4 are single points on those structures. The compound is taken to stay this crystal and to evaporate whole: melting, other crystal forms, the loss of a ligand and decomposition weren't calculated, so a value doesn't show that it can be sublimed. In a check against measurements, rev-vdW-DF2 met our marks for enthalpies and temperatures, but missed our mark for changes between like compounds. They're mostly halides, carbonyls, cyclopentadienyls and β-diketonates, with no amide or alkoxide. Some vibrations, single points and gases' shapes were redone after its first scores. On 69 measured crystals the enthalpy's mean error was 13% in rev-vdW-DF2, 13% in r²SCAN-D4, 19% in r²SCAN+rVV10 and 11% in PBE0-D4, with biases of +8%, +3%, +17% and +3%. Part of that is the measurements', as two of one compound differ by 13% on average, in the 39 that have several. In rev-vdW-DF2 the change between 92 like pairs was off by 14 kJ/mol (81% of its mean size), with the right sign in 40 of the 53 changes of 10 kJ/mol or more. On 29, the kelvins at which a measured pressure is reached were off by 8%, 12%, 8% and 12%, in that order of methods, and the pressures by a mean 1.0, 1.6, 1.0 and 1.7 powers of ten. For the 16 metal-organics, hypothetical packings included, log10 of the calculated pressure over the measured one averaged +1.2, +1.9, +0.1 and +2.4, and 9 M(acac)3's entropies of sublimation were 12 to 20% too high, which r²SCAN+rVV10's high enthalpies offset. Hypothetical packings were off by 24% in 25 enthalpies and 15% in 6 temperatures, in rev-vdW-DF2. The worst temperature, ZrBr4's, was off by -44%."], "members": [{"member": "C10H30O3Si7 (C[Si]12O[Si]3(C)[Si](C)(C)[Si](C)(O1)[Si](C)(C)[Si](C)(O2)[Si]3(C)C) in C2/m, COD 4064297", "rev-vdW-DF2": 116.3, "r²SCAN-D4": 103.4, "r²SCAN+rVV10": 114.4, "PBE0-D4": 105.8}, {"member": "C16H48O2Si8 (C[Si](C)(C)O[Si]1(C)[Si](C)(C)[Si](C)(C)[Si](C)(O[Si](C)(C)C)[Si](C)(C)[Si]1(C)C) in P2_1/c, COD 4076092", "rev-vdW-DF2": 137.9, "r²SCAN-D4": 116.3, "r²SCAN+rVV10": 131.9, "PBE0-D4": 118.0}], "agreement": {"margin": 2.0, "all methods": {"on_each_member's_sign": {"agree": 2, "disagree": 0}, "on_each_pair's_order": {"agree": 1, "disagree": 0}}, "r²SCAN-D4 against rev-vdW-DF2": {"on_each_member's_sign": {"agree": 2, "disagree": 0}, "on_each_pair's_order": {"agree": 1, "disagree": 0}, "mean_difference": -17.2, "mean_absolute_difference_as_percent_of_the_mean_size": 13.6, "mean_absolute_difference_in_changes_between_members_as_percent_of_their_mean_size": 40.3}, "r²SCAN+rVV10 against rev-vdW-DF2": {"on_each_member's_sign": {"agree": 2, "disagree": 0}, "on_each_pair's_order": {"agree": 1, "disagree": 0}, "mean_difference": -3.95, "mean_absolute_difference_as_percent_of_the_mean_size": 3.1, "mean_absolute_difference_in_changes_between_members_as_percent_of_their_mean_size": 19.0}, "PBE0-D4 against rev-vdW-DF2": {"on_each_member's_sign": {"agree": 2, "disagree": 0}, "on_each_pair's_order": {"agree": 1, "disagree": 0}, "mean_difference": -15.2, "mean_absolute_difference_as_percent_of_the_mean_size": 12.0, "mean_absolute_difference_in_changes_between_members_as_percent_of_their_mean_size": 43.5}}}]}